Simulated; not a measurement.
{"material": "amorphous SiO₂/largely crystalline HfO₂ with an oxide layer of 50% Ce and 50% Gd", "family": "dipole layers between amorphous silica and largely crystalline hafnia", "design": {"dopant": "Ce", "codopant": "Gd", "share": 50}, "added_cations_1e14_per_cm2": {"Ce": 3.63, "Gd": 3.63}, "method": "Learned potentials made this structure. NEP89 quenched the two films, and PET-MAD relaxed them, and then, with every mass set to 25 u, melted the middle of the stack at 5000 K, held it at 3200 K for 4.5 ps, cooled it to 1400 K in 9 ps and then to 100 K, and relaxed it. r²SCAN in VASP at 420 eV (PAW, Γ point, dipole correction) then relaxed it for up to 12 steps, towards 0.12 eV/Å. Atoms tagged 0 stayed where the potentials put them, and those tagged 2 moved as one body. A threshold shift is the vacuum step of a blank, which is the same stack with a layer of HfO₂, less this stack's. The learned potential is poor for open 4f shells, so it melted Y in place of Gd, and only the DFT relaxation tells the two apart. There Gd is trivalent, with its 4f electrons held in the core, so their levels are left out of the gap. Our DFT code has no PAW file of Eu, Gd or Yb with 4f in the core, so VASP calculated these cells. The undoped ones are our DFT code's.", "check_against_measurements": "This method missed its check: for six elements, differences between mean shifts were 0.32 V off, where 0.25 was allowed and predicting no change gives 0.44. That supports a large change's direction, and not its size. The other quantities are unchecked. No measured shift was compared for Ce. Measured with Gd alone, in other stacks: about −0.35 V from a cap of unknown dose, though +0.11 V without the gate's silicon overlayer (Caraveo-Frescas et al., Applied Physics Letters, 2012).", "limits": "There is no silicon channel, gate metal or fixed charge, and the layer was put at the interface by hand. The potentials have no explicit long-range electrostatics. PET-MAD's energies favour large dipoles more than r²SCAN's do, so it probably exaggerates differences between layers. The slab's free faces can set its gap. The melt's height is fixed by an assumed volume for each oxide, which the added thickness mostly repeats.", "note": "This is one small glass. Its step scatters from glass to glass by 0.6 to 1.2 V, depending on the layer, so only the mean of many is a prediction. A state's shares are of its weight inside VASP's PAW spheres, and another division would give other shares.", "zero_of_the_shifts": "The blank only adds HfO₂ to HfO₂, which should shift nothing, yet its vacuum step lies 0.26 ± 0.05 V from that of the stack with no layer, for an unknown cause. So the zero of these shifts is unsure by about that much, and those from the blank were mostly more negative than the measured ones.", "threshold_shift_of_all_cells_V": {"mean": -0.372, "standard_error": 0.061, "cells": 125, "mean_from_the_stack_with_no_layer": -0.116}, "r2SCAN": {"vacuum_step_hafnia_less_silica_eV": -0.338, "slab_gap_eV": 1.422, "highest_filled_state_shares": {"Si": 0.0, "O": 0.95, "Hf": 0.05, "Gd": 0.0, "Ce": 0.0}, "lowest_empty_state_shares": {"Si": 0.0, "O": 0.01, "Hf": 0.0, "Gd": 0.0, "Ce": 0.99}, "threshold_shift_V": -0.514, "largest_force_left_eV_per_angstrom": 0.118, "dopants": {"Ce": {"effective_coordination_number": 5.23, "oxygen_bond_angstrom": 2.249, "share_of_its_oxygens_on_Si": 0.3, "share_of_its_oxygens_on_Hf": 0.7}, "Gd": {"effective_coordination_number": 5.73, "oxygen_bond_angstrom": 2.322, "share_of_its_oxygens_on_Si": 0.56, "share_of_its_oxygens_on_Hf": 0.44}}, "Si_O_Si_bridges": 42, "oxygens_on_one_Si": 12, "O_O_bonds": 0}, "structure_from_the_learned_potentials": {"cell_angstrom": [10.5, 10.5, 29.0], "elements": "Si O Si O O O O O O Si O O O O Si Si O Si O Si O O O O Si O Si Si O O Si O O Si Si Si O O O Si O Si O O O Si Si Si Si O O O O O O O O O O O Si Si O O Si O O Si O O O O O O O Hf Hf O O Hf O O O Hf O O Hf O Hf O O Hf O Hf O O Hf Hf O O Hf O O Hf O O O O Hf Hf Hf O O O O O Hf O Hf O O O O O O O O Hf Hf O O O Hf Hf Hf O O O O O O Hf Hf O Gd O O Ce Ce O O Ce O O O O O O Ce Gd Gd O O O O Gd", "tags": "0001010000110101000111100111100111110110010100100001100100011101111000111121211111212121212121111122121121212222111221222221121112212212122212221111111111111111111111", "positions_angstrom": [[9.522, 5.212, 6.303], [1.116, 10.161, 7.513], [8.882, 2.516, 6.296], [3.606, 1.633, 12.471], [2.77, 6.05, 5.47], [6.868, 0.74, 12.71], [8.828, 3.955, 5.519], [6.67, 3.954, 8.869], [2.35, 8.626, 5.588], [1.227, 9.735, 5.924], [1.452, 0.138, 13.155], [9.287, 3.194, 12.526], [7.623, 1.512, 6.029], [4.186, 8.393, 9.814], [9.323, 7.994, 6.243], [3.368, 4.566, 9.06], [2.025, 3.406, 5.208], [4.542, 7.228, 8.754], [2.175, 1.933, 7.259], [7.154, 1.422, 14.19], [1.727, 3.513, 14.161], [0.167, 1.208, 9.146], [8.702, 1.275, 14.616], [5.944, 7.46, 7.935], [6.15, 8.318, 6.555], [6.181, 2.381, 10.774], [7.814, 7.085, 11.587], [9.896, 7.81, 9.389], [2.908, 0.352, 9.426], [8.635, 5.38, 7.67], [1.447, 2.0, 5.801], [6.269, 7.439, 11.585], [8.228, 0.779, 10.454], [6.734, 0.897, 11.127], [9.223, 4.48, 11.623], [3.066, 0.211, 12.99], [1.71, 0.561, 5.081], [4.164, 3.186, 9.357], [3.507, 9.604, 11.839], [3.375, 7.465, 6.039], [9.518, 6.581, 5.46], [9.259, 7.649, 14.23], [7.717, 8.217, 6.135], [4.41, 5.776, 9.406], [3.365, 7.484, 7.664], [2.111, 4.739, 6.184], [1.382, 5.95, 10.996], [8.258, 4.146, 8.646], [6.875, 0.624, 7.195], [3.033, 4.495, 7.48], [9.944, 7.774, 7.749], [5.543, 10.475, 10.452], [0.149, 5.29, 11.862], [5.924, 9.937, 6.647], [8.842, 2.826, 7.894], [8.635, 7.906, 12.734], [4.935, 7.755, 5.584], [0.576, 4.932, 6.683], [10.242, 9.147, 5.554], [0.728, 7.082, 10.004], [9.236, 0.276, 9.265], [5.713, 2.728, 9.265], [5.98, 1.523, 8.187], [9.871, 9.377, 9.755], [4.01, 9.93, 10.301], [9.058, 4.237, 10.032], [7.983, 5.48, 12.059], [1.67, 0.915, 8.411], [10.326, 1.927, 5.924], [8.086, 10.448, 8.04], [2.083, 4.809, 10.02], [8.582, 7.182, 10.134], [4.745, 1.253, 20.306], [9.219, 6.028, 14.57], [1.384, 4.652, 23.915], [1.334, 10.324, 18.268], [8.389, 6.097, 22.385], [0.238, 9.205, 16.955], [5.242, 8.824, 16.643], [10.11, 7.547, 19.711], [2.207, 1.76, 17.972], [1.446, 0.975, 20.228], [6.632, 2.262, 21.909], [10.168, 2.164, 19.756], [1.378, 2.209, 23.852], [6.317, 0.591, 15.285], [3.133, 3.505, 23.491], [1.503, 6.319, 20.239], [6.634, 3.512, 23.495], [6.82, 3.533, 19.022], [4.887, 9.903, 23.911], [3.02, 2.358, 19.739], [10.131, 7.504, 21.894], [3.356, 7.662, 19.785], [8.407, 1.252, 20.331], [8.47, 8.51, 19.094], [4.698, 0.192, 16.362], [4.446, 7.08, 16.256], [6.637, 10.232, 22.098], [8.39, 9.909, 23.909], [6.576, 1.604, 19.526], [3.137, 4.976, 22.099], [4.867, 6.374, 20.329], [6.546, 7.566, 19.682], [10.134, 10.231, 22.088], [9.472, 3.547, 18.591], [3.132, 2.254, 21.904], [7.488, 4.538, 16.515], [4.887, 0.846, 22.389], [10.137, 8.758, 23.477], [1.385, 0.843, 22.377], [10.126, 2.258, 21.898], [7.207, 0.341, 18.081], [1.414, 4.62, 16.586], [10.194, 6.134, 18.292], [8.385, 2.216, 23.861], [4.887, 6.094, 22.388], [3.52, 4.024, 18.662], [3.138, 8.757, 23.482], [6.647, 7.51, 21.903], [3.141, 7.503, 21.899], [3.139, 10.228, 22.091], [4.881, 4.655, 23.919], [3.138, 6.682, 17.994], [2.847, 9.92, 16.993], [1.387, 7.461, 23.847], [5.126, 1.679, 17.832], [1.962, 2.694, 16.158], [8.281, 5.069, 18.381], [8.397, 7.466, 23.86], [6.636, 4.982, 22.106], [5.788, 7.015, 14.597], [8.385, 0.85, 22.383], [1.386, 6.089, 22.381], [1.654, 5.137, 18.561], [4.88, 2.212, 23.865], [8.359, 6.18, 20.219], [4.892, 7.462, 23.858], [8.386, 4.66, 23.916], [10.136, 4.976, 22.095], [6.511, 6.333, 18.145], [6.642, 8.759, 23.487], [10.132, 3.506, 23.487], [1.388, 9.903, 23.902], [1.179, 5.782, 14.407], [0.371, 7.867, 14.195], [4.947, 5.064, 12.932], [8.646, 9.993, 16.951], [7.004, 5.238, 14.544], [4.958, 8.786, 19.506], [3.858, 2.341, 15.653], [5.342, 3.786, 17.371], [2.376, 6.403, 12.186], [1.387, 8.738, 19.522], [1.317, 3.577, 19.846], [3.663, 10.202, 14.424], [10.064, 0.789, 18.289], [4.767, 5.016, 15.775], [4.19, 3.339, 13.624], [4.471, 7.213, 12.756], [1.616, 9.396, 15.19], [2.939, 7.254, 14.974], [0.868, 1.2, 15.574], [6.495, 2.955, 14.147], [8.508, 8.547, 15.331], [0.06, 1.823, 13.61]]}, "structure_after_r2SCAN": {"cell_angstrom": [10.5, 10.5, 29.0], "elements": "Si O Si O O O O O O Si O O O O Si Si O Si O Si O O O O Si O Si Si O O Si O O Si Si Si O O O Si O Si O O O Si Si Si Si O O O O O O O O O O O Si Si O O Si O O Si O O O O O O O Hf Hf O O Hf O O O Hf O O Hf O Hf O O Hf O Hf O O Hf Hf O O Hf O O Hf O O O O Hf Hf Hf O O O O O Hf O Hf O O O O O O O O Hf Hf O O O Hf Hf Hf O O O O O O Hf Hf O Gd O O Ce Ce O O Ce O O O O O O Ce Gd Gd O O O O Gd", "tags": "0001010000110101000111100111100111110110010100100001100100011101111000111121211111212121212121111122121121212222111221222221121112212212122212221111111111111111111111", "positions_angstrom": [[9.522, 5.212, 6.303], [1.116, 10.161, 7.513], [8.882, 2.516, 6.296], [3.494, 1.666, 12.291], [2.77, 6.05, 5.47], [6.707, 0.619, 12.63], [8.828, 3.955, 5.519], [6.67, 3.954, 8.869], [2.35, 8.626, 5.588], [1.227, 9.735, 5.924], [1.333, 0.126, 12.895], [8.972, 3.367, 12.6], [7.623, 1.512, 6.029], [4.109, 8.397, 9.775], [9.323, 7.994, 6.243], [3.342, 4.555, 9.056], [2.025, 3.406, 5.208], [4.542, 7.228, 8.754], [2.175, 1.933, 7.259], [6.884, 1.425, 14.057], [1.503, 3.521, 13.824], [0.164, 1.214, 9.139], [8.438, 1.296, 14.483], [5.944, 7.46, 7.935], [6.15, 8.318, 6.555], [6.174, 2.352, 10.744], [7.637, 7.164, 11.359], [9.864, 7.832, 9.362], [2.901, 0.37, 9.398], [8.635, 5.38, 7.67], [1.447, 2.0, 5.801], [6.093, 7.48, 11.315], [8.229, 0.77, 10.462], [6.689, 0.852, 11.059], [9.082, 4.556, 11.578], [2.95, 0.266, 12.865], [1.71, 0.561, 5.081], [4.156, 3.188, 9.351], [3.505, 9.624, 11.789], [3.375, 7.465, 6.039], [9.518, 6.581, 5.46], [8.962, 7.706, 14.025], [7.717, 8.217, 6.135], [4.356, 5.782, 9.413], [3.365, 7.484, 7.664], [2.111, 4.739, 6.184], [1.286, 5.894, 10.91], [8.258, 4.146, 8.646], [6.875, 0.624, 7.195], [3.033, 4.495, 7.48], [9.944, 7.774, 7.749], [5.537, 10.444, 10.321], [0.031, 5.314, 11.812], [5.924, 9.937, 6.647], [8.842, 2.826, 7.894], [8.413, 8.006, 12.505], [4.935, 7.755, 5.584], [0.576, 4.932, 6.683], [10.242, 9.147, 5.554], [0.664, 7.047, 9.95], [9.238, 0.278, 9.262], [5.703, 2.733, 9.252], [5.98, 1.523, 8.187], [9.888, 9.39, 9.765], [3.992, 9.934, 10.252], [9.084, 4.193, 10.01], [7.814, 5.567, 11.817], [1.67, 0.915, 8.411], [10.326, 1.927, 5.924], [8.086, 10.448, 8.04], [2.007, 4.743, 9.969], [8.479, 7.233, 9.96], [4.128, 1.356, 19.893], [8.904, 6.078, 14.308], [0.761, 4.777, 23.454], [0.818, 10.473, 17.885], [7.766, 6.222, 21.924], [-0.202, 9.333, 16.605], [4.967, 8.848, 16.378], [9.555, 7.677, 19.268], [1.72, 1.861, 17.6], [0.839, 1.115, 19.796], [6.009, 2.386, 21.448], [9.584, 2.276, 19.33], [0.754, 2.334, 23.391], [6.077, 0.629, 15.192], [2.51, 3.63, 23.03], [0.898, 6.45, 19.795], [6.011, 3.636, 23.034], [6.316, 3.664, 18.659], [4.264, 10.028, 23.45], [2.448, 2.513, 19.337], [9.508, 7.629, 21.433], [2.72, 7.819, 19.353], [7.824, 1.348, 19.867], [7.908, 8.582, 18.577], [4.436, 0.232, 16.29], [4.214, 7.111, 16.036], [6.014, 10.356, 21.637], [7.767, 10.034, 23.448], [5.964, 1.721, 19.163], [2.514, 5.1, 21.638], [4.253, 6.495, 19.878], [5.876, 7.641, 19.247], [9.51, 10.356, 21.627], [8.922, 3.677, 18.176], [2.509, 2.379, 21.442], [7.005, 4.646, 16.172], [4.264, 0.971, 21.928], [9.514, 8.883, 23.016], [0.762, 0.968, 21.916], [9.503, 2.383, 21.436], [6.344, 0.271, 17.786], [0.952, 4.678, 16.199], [9.634, 6.239, 17.882], [7.762, 2.341, 23.4], [4.264, 6.219, 21.927], [2.942, 4.164, 18.27], [2.515, 8.882, 23.02], [6.024, 7.634, 21.442], [2.517, 7.628, 21.438], [2.516, 10.352, 21.63], [4.258, 4.78, 23.458], [2.598, 6.796, 17.598], [2.524, 10.01, 16.874], [0.763, 7.586, 23.386], [4.584, 1.938, 17.554], [1.648, 2.786, 15.807], [7.769, 5.172, 17.996], [7.774, 7.59, 23.399], [6.013, 5.107, 21.645], [5.585, 6.968, 14.429], [7.762, 0.975, 21.922], [0.763, 6.214, 21.92], [1.107, 5.252, 18.155], [4.257, 2.337, 23.404], [7.705, 6.312, 19.753], [4.269, 7.587, 23.397], [7.763, 4.785, 23.455], [9.513, 5.101, 21.634], [5.735, 6.4, 17.643], [6.019, 8.884, 23.026], [9.509, 3.63, 23.026], [0.765, 10.028, 23.441], [0.952, 5.839, 14.166], [0.07, 7.916, 13.994], [4.914, 5.094, 12.649], [8.068, 10.064, 16.666], [6.795, 5.181, 14.129], [4.353, 8.896, 19.131], [3.535, 2.401, 15.343], [4.839, 3.993, 17.056], [2.28, 6.335, 12.09], [0.789, 8.879, 19.149], [0.729, 3.696, 19.402], [3.483, 10.318, 14.332], [9.507, 0.931, 17.844], [4.153, 5.024, 15.33], [3.876, 3.46, 13.401], [4.304, 7.287, 12.608], [1.398, 9.397, 14.968], [2.732, 7.393, 14.69], [0.623, 1.242, 15.261], [6.183, 2.919, 13.917], [8.139, 8.591, 15.076], [-0.219, 1.742, 13.332]]}, "run_times": ["melt and quench of 2 cells with the learned potential PET-MAD, 64 runs (166 atoms): 2,301 to 6,951 s each on 4 vCPUs (AMD EPYC, Intel Xeon).", "r²SCAN relaxation in VASP, 128 runs (166 atoms): 1,410 to 22,341 s each on 16 vCPUs (AMD EPYC, Intel Xeon).", "HSE06 single point in VASP, 4 runs (166 atoms): 1,555 to 2,785 s each on 16 vCPUs (AMD EPYC, Intel Xeon)."]}